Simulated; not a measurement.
{"formula": "BaSr2TiO5", "space_group": "Immm", "property": "dielectric response", "method": {"name": "r²SCAN perturbation theory, at 0 K", "program": "dft", "known_error": "In our tests against measurements, in r²SCAN, electronic permittivities under 5, in transition metals' compounds, were typically 10% off (4 crystals), and static ones over 40 were from 6 to 130% too high, the largest worst (8, mostly measured at room temperature)."}, "notes": ["The indices and the reflectance, at normal incidence, hold well below the gap and above the vibrations, and the polarisability is by Clausius and Mossotti's relation. A single permittivity is a mean over directions, and the single index and the reflectance follow from the mean electronic permittivity. The principal indices are listed lowest first, and the birefringence is their spread.", "Tensors have x along a and y in the plane of a and b, and a Born tensor is that of the atom at its site's listed position, with a row for each direction of the field. An element's sites are numbered in the structure's order.", "The listed frequencies are harmonic, at Γ and transverse, with each degenerate set given once. Stability away from Γ wasn't calculated.", "The remaining notes are on the crystal's structure and ground state.", "In a wide-gap oxide of Ti, V, Nb, Ta, Mo or W, the gap in r²SCAN is typically 0 to 15% below the measured edge of absorption, by our tests."], "values": {"static_permittivity": 47.7, "electronic_permittivity": 4.3, "ionic_permittivity": 43.4, "refractive_index": 2.07, "principal_refractive_indices": [2.047, 2.049, 2.122], "birefringence": 0.075, "reflectance_below_the_gap": 0.122, "electronic_polarisability_Å3_per_formula_unit": 17.0, "static_permittivity_tensor": [[63.0, 0, 0], [0, 60.6, 0], [0, 0, 19.3]], "electronic_permittivity_tensor": [[4.5, 0, 0], [0, 4.19, 0], [0, 0, 4.2]], "born_charges_e": [{"site": "Ba", "mean": 2.74, "tensor": [[2.94, 0, 0], [0, 3.42, 0], [0, 0, 1.85]]}, {"site": "Sr", "mean": 2.46, "tensor": [[2.22, 0, 0], [0, 2.15, 0], [0, 0, 2.99]]}, {"site": "Ti", "mean": 5.74, "tensor": [[6.94, 0, 0], [0, 5.08, 0], [0, 0, 5.2]]}, {"site": "O1", "mean": -2.98, "tensor": [[-5.57, 0, 0], [0, -1.6, 0], [0, 0, -1.77]]}, {"site": "O2", "mean": -2.6, "tensor": [[-2.19, 0, 0], [0, -2.8, 0.83], [0, 0.78, -2.82]]}], "infrared_active_frequencies_cm-1": [58, 58, 105, 166, 184, 200, 214, 244, 309, 336, 376, 413, 508, 514], "permittivity_that_each_adds": [14.3, 7.86, 0.0, 1.63, 6.05, 5.32, 0.01, 4.02, 2.8, 0.3, 0.7, 0.02, 0.01, 0.28], "other_optical_frequencies_cm-1": [140, 172, 182, 194, 224, 296, 296, 413, 436, 589], "highest_polar_longitudinal_frequency_cm-1": 667}, "structure": {"cell": {"a": 3.878, "b": 5.987, "c": 11.74}, "sites": [["Ba", "2a", 0, 0, 0], ["Sr", "4j", 0.5, 0, 0.2863], ["Ti", "2c", 0.5, 0.5, 0], ["O", "2d", 0.5, 0, 0.5], ["O", "8l", 0, 0.2309, 0.376]], "relaxed_in": "r²SCAN", "starting_structure": "a calculated one from the Alexandria database"}, "ground_state": {"method": "r²SCAN", "program": "dft", "energy_above_hull_meV_per_atom": 29, "magnetic_order": "none"}, "notes_on_the_results": {"notes": ["Of the 43.4 that the ions add to the mean permittivity, 14.3 comes from the vibration at 58 cm⁻¹ (kinetic energy 56% Ba and 31% Sr), 7.86 from that at 58 cm⁻¹ (68% Ba, 20% Sr and 11% O) and 6.05 from that at 184 cm⁻¹ (61% O and 37% Sr). The polar vibrations' mean frequency, weighted by what each adds and taken over inverse squares, is 78 cm⁻¹.", "The lowest optical vibration's kinetic energy is 56% Ba and 31% Sr, and the highest one's 100% O.", "The structure's symmetry forbids piezoelectricity."]}, "run_times": {"this_property": ["r²SCAN DFPT Γ-point phonons, permittivity and Born charges with their ground state (9 atoms, 64 k-points, further k-points of its own for the field's response): 32 s on 16 vCPUs (Intel Xeon).", "r²SCAN DFPT Γ-point phonons with their ground state (9 atoms, 240 k-points): 54 s on 16 vCPUs (Intel Xeon).", "Together these used 23 vCPU-minutes."]}}